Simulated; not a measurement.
{"formula": "PdInSb", "space_group": "F-43m", "property": "relaxed structure and formation energy", "method": {"name": "r²SCAN", "program": "dft", "known_error": "On compounds other than oxides and halides in our tests, it missed measured formation enthalpies by 0.06 eV per atom and volumes by 1.6% on average. Its competing phases and elements may have used any of our builds. Put on one zero, their energies agreed within 0.13 meV per atom in nine of ten, but about one magnetic run in fifty ended in another state."}, "notes": ["A learned potential took the relaxation's first steps, and DFT finished it. No distortion of lower symmetry was looked for, except any that an order of spins or orbitals brings, so the crystal may be unstable against one.", "The values with spin–orbit coupling rest on a further run, with no atom moved. All the others leave it out.", "The hull is built from a list of measured and predicted phases of these elements, in the same method. Most of those were relaxed by a learned potential and then loosely by DFT, which in a few left the potential's cell as it was.", "In our tests the cohesive energies of 22 transition metals missed by 0.4 eV per atom on average, and a compound carries its elements' errors in proportion.", "The states at the Fermi level are averaged over about 0.1 eV.", "The formation energy is relative to fcc Pd (ferromagnetic in r²SCAN, unlike the real metal; the moments lower that metal by about 10 meV per Pd atom), tetragonal In and rhombohedral Sb."], "structure": {"cell": {"a": 6.474}, "sites": [["Pd", "4a", 0, 0, 0], ["In", "4c", 0.25, 0.25, 0.25], ["Sb", "4d", 0.75, 0.75, 0.75]], "relaxed_in": "r²SCAN", "before_relaxation": {"source": "a calculated one from the Open Quantum Materials Database", "space_group": "F-43m", "cell": {"a": 6.527}, "sites": [["Pd", "4a", 0, 0, 0], ["In", "4c", 0.25, 0.25, 0.25], ["Sb", "4d", 0.75, 0.75, 0.75]]}}, "values": {"formation_energy_eV_per_atom": -0.402, "energy_above_hull_meV_per_atom": 34, "cohesive_energy_eV_per_atom": 3.42, "band_gap_eV": 0.0, "states_at_fermi_level_per_eV_per_atom": 0.32, "unenhanced_sommerfeld_coefficient_mJ_per_K2_per_mol_of_atoms": 0.75, "density_g_per_cm3": 8.4, "volume_Å3_per_atom": 22.61, "magnetic_order": "none", "formation_energy_with_spin_orbit_eV_per_atom": -0.398, "band_gap_with_spin_orbit_eV": 0.0, "states_at_fermi_level_with_spin_orbit_per_eV_per_atom": 0.33, "dimensions_of_bonding": 3, "is_polar": false, "nearest_neighbours_Å": {"Pd–In": 2.8, "Pd–Sb": 2.8}, "neighbours": {"Pd": "4 Sb at 2.80 Å and 4 In at 2.80 Å", "In": "4 Pd at 2.80 Å and 6 Sb at 3.24 Å", "Sb": "4 Pd at 2.80 Å and 6 In at 3.24 Å"}, "lowest_mixture_of_other_formulas": [{"formula": "Pd2In3", "space_group": "P-3m1", "share_of_atoms": 0.476, "formation_energy_eV_per_atom": -0.556, "structure_is_from": "the Materials Project"}, {"formula": "PdSb2", "space_group": "Pa-3", "share_of_atoms": 0.429, "formation_energy_eV_per_atom": -0.344, "structure_is_from": "the Materials Project"}, {"formula": "InSb", "space_group": "F-43m", "share_of_atoms": 0.095, "formation_energy_eV_per_atom": -0.249, "structure_is_from": "the Materials Project"}], "energy_above_that_mixture_meV_per_atom": 34}, "notes_on_the_results": {"notes": ["Another structure of this formula, one from Alexandria in space group P4_2/mmc, lies 7 meV per atom above the crystal.", "No lower state came from starting with parallel spins."]}, "run_times": {"relaxation_and_ground_state": ["The learned potential PET-MAD, first guess at the structure, which DFT may not use (3 atoms): 13 s on 4 vCPUs (AMD EPYC).", "r²SCAN single point, 4 runs (3 atoms): from 5 s (5×5×5 k-mesh, spin-polarised) to 8 s (8×8×8 k-mesh, spin-polarised, light settings) on 4 vCPUs (AMD EPYC), summing to 25 s.", "r²SCAN relaxation, 2 runs (3 atoms, 4 steps): 5 s (8×8×8 k-mesh) and 12 s (15×15×15 k-mesh) on 4 vCPUs (AMD EPYC).", "r²SCAN single point with band energies (3 atoms, 9×9×9 k-mesh, bands at 108 k-points): 7 s on 4 vCPUs (AMD EPYC).", "r²SCAN single point with density of states (3 atoms, 2,000 k-points): 11 s on 4 vCPUs (AMD EPYC).", "r²SCAN+SOC single point with density of states (3 atoms, 2,000 k-points): 11 s on 16 vCPUs (AMD EPYC).", "Together these used 7.8 vCPU-minutes."]}}